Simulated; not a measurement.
{"formula": "BaHo2CoO5", "space_group": "Pnma", "property": "relaxed structure and formation energy", "method": {"name": "r²SCAN+U (U = 2.3 eV on Co)", "program": "our DFT code", "known_error": "On oxides and halides with a U in our tests, it missed measured formation enthalpies by 0.03 eV per atom and volumes by 1% on average. Its competing phases and elements may have used any of our builds. Put on one zero, their energies agreed within 0.13 meV per atom in nine of ten, but about one magnetic run in fifty ended in another state."}, "notes": ["A learned potential took the relaxation's first steps, and DFT finished it. No distortion of lower symmetry was looked for, except any that an order of spins or orbitals brings, so the crystal may be unstable against one.", "The hull is built from a list of measured and predicted phases of these elements, in the same method. Most of those were relaxed by a learned potential and then loosely by DFT, which in a few left the potential's cell as it was.", "The energies of the metals with a U, and of O₂, F₂ and Cl₂, each have a shift that is fitted to measured formation enthalpies.", "A label such as Ho1 counts that element's sites, in the structure's order.", "The formation energy is relative to bcc Ba, hcp Ho (taken without spin, though weak 5d moments would lower that metal by about 20 meV per atom in r²SCAN with 4f frozen), Co's fitted energy and O₂'s fitted energy.", "Ho is calculated as trivalent, with its 4f electrons held in the core, so their moment and levels are left out. Its PAW file is pslibrary's, regenerated with an added f projector that was set by agreement with VASP.", "Holding 4f in the core leaves false steps in formation energy from one lanthanide to the next. In our tests against measurement, and relative to La₂O₃, the sesquioxides in plain r²SCAN are bound too weakly by 0.4 eV for each Pr, 0.25 for Nd and 0.1 for Sm, and too strongly by up to 0.1 for Tb to Er and 0.2 for Tm. Gd's and Lu's, with 4f in the valence, are 0.15 and 0.2 too weak on that scale. The steps are smaller in alloys. The energy above the hull mostly cancels these steps. A frozen 4f shell overstates the lanthanides' contraction. In our r²SCAN tests against measured cells, insulators' volumes were typically 2% too large with Pr or Nd and 1 to 2% too small with Dy to Tm, against 0.5% too large with Y, La or Lu.", "Its gap is called direct or indirect in the zone of the magnetic cell, which is twice as large as the crystal's primitive cell and folds its bands.", "In our tests on oxides, the gap in r²SCAN with a U missed measured ones by 0.5 eV on average, and was about as often too wide as too narrow.", "r²SCAN+U can choose the wrong magnetic order, or give one to a crystal that really has none."], "caution": "Some of these results are doubtful; see the notes after them.", "values": {"formation_energy_eV_per_atom": -3.197, "energy_above_hull_meV_per_atom": 0, "band_gap_eV": 2.91, "gap_is_direct": false, "least_direct_gap_eV": 2.93, "density_g_per_cm3": 8.23, "volume_Å3_per_atom": 13.59, "magnetic_order_without_4f_moments": "antiferromagnetic", "kind_of_order_is_decided_in_this_method": true, "net_moment_without_4f_moments_μB_per_formula_unit": 0.0, "dimensions_of_bonding": 3, "is_polar": false, "nearest_neighbours_Å": {"Co–O": 2.0, "Ho–O": 2.29, "Ba–O": 2.7}, "neighbours": {"Ba": "11 O at 2.70 to 3.26 Å and 1 Co at 3.19 Å", "Ho1 and Ho2": "7 O at 2.29 to 2.36 Å and 1 Co at 2.78 to 3.01 Å", "Co": "5 O (1 at 2.00, 2 at 2.03 and 2 at 2.09 Å) and 2 Ho at 2.78 and 3.01 Å [CoO₅ square pyramid]", "O1": "1 Co at 2.00 Å, 2 Ho at 2.31 and 2.34 Å and 3 Ba (1 at 2.70 and 2 at 2.85 Å)", "O2 and O3": "1 Co at 2.03 to 2.09 Å, 3 Ho at 2.29 to 2.36 Å and 2 Ba at 2.88 to 3.26 Å"}, "shortest_distances_of_other_pairs_Å": {"Ho–Ho": 3.31, "Ba–Ho": 3.48, "Ba–Ba": 3.9}, "lowest_mixture_of_other_formulas": [{"formula": "Ho2O3", "space_group": "Ia-3", "share_of_atoms": 0.556, "formation_energy_eV_per_atom": -4.035, "structure_is_from": "the Materials Project"}, {"formula": "BaCoO2", "space_group": "P3_121", "share_of_atoms": 0.444, "formation_energy_eV_per_atom": -2.089, "structure_is_from": "the Materials Project"}], "energy_above_that_mixture_meV_per_atom": -27}, "measured": ["Measured at an unlisted temperature: a = 12.267 Å, b = 5.714 Å and c = 7.064 Å (Zeitschrift für anorganische und allgemeine Chemie 574, 172, 1989; COD 2002426). The relaxed volume is 1.2% smaller. In the measured cell, the relaxed fractional coordinates put every atom within 0.08 Å of its measured place.", "Measured: volume 13.75 Å³/atom (diffraction)."], "structure": {"cell": {"a": 12.227, "b": 5.692, "c": 7.03}, "sites": [["Ba", "4c", 0.0992, 0.25, 0.0789], ["Ho", "4c", 0.2083, 0.25, 0.6211], ["Ho", "4c", 0.4256, 0.25, 0.9016], ["Co", "4c", 0.3468, 0.25, 0.307], ["O", "4c", 0.3977, 0.25, 0.577], ["O", "8d", 0.0654, 0.5029, 0.6665], ["O", "8d", 0.2247, 0.4991, 0.3618]], "relaxed_in": "r²SCAN+U (U = 2.3 eV on Co)", "before_relaxation": {"source": "a measured one from the Crystallography Open Database", "space_group": "Pnma", "cell": {"a": 12.267, "b": 5.714, "c": 7.064}, "sites": [["Ba", "4c", 0.0988, 0.25, 0.0745], ["Ho", "4c", 0.2086, 0.25, 0.6206], ["Ho", "4c", 0.4256, 0.25, 0.8991], ["Co", "4c", 0.3464, 0.25, 0.3028], ["O", "4c", 0.399, 0.25, 0.567], ["O", "8d", 0.066, 0.507, 0.669], ["O", "8d", 0.223, 0.503, 0.362]]}}, "notes_on_the_results": {"notes": ["Through its 11 O, Ba shares faces with 2 Ba, 6 Ho and 3 Co, edges with 3 Ho and 1 Co, and corners with 6 Ba and 5 Ho. Through its 7 O, Ho1 shares faces with 3 Ba, 1 Ho and 1 Co, edges with 1 Ba, 3 Ho and 2 Co, and corners with 3 Ba and 4 Ho. Through its 7 O, Ho2 shares faces with 3 Ba and 1 Ho, edges with 2 Ba, 5 Ho and 1 Co, and corners with 2 Ba and 5 Co. Through its 5 O, Co shares faces with 3 Ba and 1 Ho, edges with 1 Ba and 3 Ho, and corners with 5 Ho.", "Learned potentials relaxed some other structures of this formula and put them higher, and DFT didn't calculate them, so one may still be lower. The nearest is in space group Immm, and is estimated to lie about 35 meV per atom higher.", "The relaxed crystal is itself among the listed phases, one from the Materials Project, and the Materials Project or the COD lists a sample in its space group.", "Occupations of the d shells' natural orbitals, out of 1 for each spin, with U = 2.3 eV on Co: Co, majority 1.00 × 2, 0.99 × 2, 0.98 and minority 0.98 × 2, 0.16, 0.12, 0.07.", "The electrons with a U may settle in several states, and this is the lowest that a search found in this cell."]}, "run_times": {"relaxation_and_ground_state": ["The learned potential PET-OMat, first guess at the structure, which DFT may not use (36 atoms): 11 s on 4 vCPUs (AMD EPYC).", "Our DFT code, r²SCAN+U single point, 4 runs (spin-polarised): from 31 s (36 atoms, 80 k-points) to 4.9 min (72 atoms, 48 k-points) on 16 vCPUs, summing to 6.6 min.", "Our DFT code, r²SCAN+U single point, 7 runs (spin-polarised): from 32 s (36 atoms, 24 k-points, light settings) to 5.4 min (36 atoms, 96 k-points) on 4 vCPUs, summing to 12 min.", "Our DFT code, r²SCAN+U single point (72 atoms, 12 k-points, spin-polarised, light settings): 4 s on one H100 GPU.", "Our DFT code, r²SCAN+U search for the lowest filling of the orbitals, 2 runs (spin-polarised, light settings): 2.4 min (72 atoms, 4 k-points) and 18 min (36 atoms, 6 k-points) on 4 vCPUs.", "Our DFT code, r²SCAN+U relaxation (36 atoms, 24 k-points, spin-polarised, 5 steps): 27 s on 16 vCPUs (AMD EPYC).", "Our DFT code, r²SCAN+U single point (36 atoms, 24 k-points, light settings): 22 s on 4 vCPUs (AMD EPYC).", "Our DFT code, r²SCAN+U single point, 14 runs (spin-polarised, light settings): from 12 s (36 atoms, 24 k-points) to 49 s (72 atoms, 16 k-points) on 16 vCPUs (AMD EPYC), summing to 6.7 min.", "Our DFT code, r²SCAN+U single point with band energies (72 atoms, 48 k-points, bands at 55 k-points, spin-polarised): 4.5 min on 16 vCPUs (Intel Xeon).", "Our DFT code, r²SCAN+U single point with band energies (72 atoms, 48 k-points, bands at 20 k-points, spin-polarised): 2.2 min on 16 vCPUs (AMD EPYC).", "Together these used 7.6 vCPU-hours and 4 s of an H100."]}}